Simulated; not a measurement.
{"formula": "HgNi2S3", "space_group": "P-3m1", "property": "Bader charges", "method": {"name": "r²SCAN, with Bader's analysis of the density", "program": "our DFT code", "known_error": "In our tests on over 100 crystals, our DFT code's and VASP's mean charges of an element differed by 0.01 e in the median, and by about 0.3 e at most, in perchlorates, where our DFT code's match a calculation with all the electrons."}, "notes": ["Sites are numbered by element in the order of the structure's list, and are given only where an element's atoms differ by 0.05 e or more.", "A Bader charge is not an oxidation state: in a salt it's usually smaller, and in an alloy it also counts how the atoms share the space.", "Our own script averages the atoms' charges, and gives any maximum of the density on a bond between two like atoms of a non-metal or metalloid to those atoms.", "Electrons between the atoms, as in an electride, count as an atom's unless the density has a maximum there.", "The values leave out spin–orbit coupling."], "structure": {"cell": {"a": 6.679, "c": 5.266}, "sites": [["Hg", "2d", "1/3", "2/3", 0.3677], ["Ni", "1a", 0, 0, 0], ["Ni", "3e", 0.5, 0, 0], ["S", "6i", 0.1724, 0.8276, 0.7873]], "relaxed_in": "r²SCAN", "starting_structure": "a calculated one, made by putting other elements into a structure from the Materials Project or the Crystallography Open Database and relaxing it with the learned potential PET-OMat"}, "values": {"mean_charges_e": {"Hg": 0.31, "Ni": 0.61, "S": -0.51}, "charges_of_unlike_sites_e": {"Ni1": 0.72, "Ni2": 0.58}, "mean_basin_volumes_Å3": {"Hg": 22.3, "Ni": 10.0, "S": 19.8}}, "ground_state": {"method": "r²SCAN", "program": "our DFT code", "energy_above_hull_meV_per_atom": 0, "magnetic_order": "none"}, "run_times": {"this_property": ["Our DFT code, r²SCAN single point with Bader charges (12 atoms, 576 k-points): 59 s on 4 vCPUs (Intel Xeon)."]}}